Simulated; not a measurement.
{"formula": "Ba3Ca2As4", "space_group": "C2/m", "property": "relaxed structure and formation energy", "method": {"name": "r²SCAN+rVV10", "program": "dft"}, "notes": ["A learned potential took the relaxation's first steps, and DFT finished it. No distortion of lower symmetry was looked for, except any that an order of spins or orbitals brings, so the crystal may be unstable against one.", "The hull is built from a list of measured and predicted phases of these elements, in the same method. Most of those were relaxed by a learned potential and then loosely by DFT, which in a few left the potential's cell as it was.", "A label such as Ba1 counts that element's sites, in the structure's order.", "The formation energy is relative to bcc Ba, fcc Ca and grey As.", "Our list of phases has no other structure of this formula, so none was compared."], "caution": "Some of these results are doubtful; see the notes after them.", "values": {"formation_energy_eV_per_atom": -1.321, "energy_above_hull_meV_per_atom": 51, "cohesive_energy_eV_per_atom": 3.92, "band_gap_eV": 0.0, "states_at_fermi_level_per_eV_per_atom": 0.03, "unenhanced_sommerfeld_coefficient_mJ_per_K2_per_mol_of_atoms": 0.07, "density_g_per_cm3": 4.53, "volume_Å3_per_atom": 32.26, "magnetic_order": "none", "dimensions_of_bonding": 3, "is_polar": false, "nearest_neighbours_Å": {"As–As": 2.5, "Ca–As": 2.83, "Ba–As": 3.22}, "neighbours": {"Ba1": "6 As (4 at 3.41 and 2 at 3.46 Å) [BaAs₆ octahedron]", "Ba2": "7 As at 3.22 to 3.64 Å", "Ca": "4 As (2 at 2.83, 1 at 2.87 and 1 at 3.02 Å) [CaAs₄, with angles of 99, 105, 114 and 121°]", "As1": "3 Ca (2 at 2.83 and 1 at 2.87 Å) and 4 Ba (1 at 3.22, 1 at 3.46 and 2 at 3.60 Å)", "As2": "1 As at 2.50 Å, 1 Ca at 3.02 Å and 6 Ba (2 at 3.41, 2 at 3.53 and 2 at 3.64 Å)"}, "shortest_distances_of_other_pairs_Å": {"Ca–Ca": 3.71, "Ba–Ca": 3.78, "Ba–Ba": 3.97}, "lowest_mixture_of_other_formulas": [{"formula": "Ba5As4", "space_group": "Cmce", "share_of_atoms": 0.6, "formation_energy_eV_per_atom": -1.375, "structure_is_by_analogy": true}, {"formula": "Ca5As4", "space_group": "Cmce", "share_of_atoms": 0.4, "formation_energy_eV_per_atom": -1.366, "structure_is_by_analogy": true}], "energy_above_that_mixture_meV_per_atom": 51}, "structure": {"cell": {"a": 17.297, "b": 4.928, "c": 7.199, "beta": 108.87}, "sites": [["Ba", "2a", 0, 0, 0], ["Ba", "4i", 0.138, 0, 0.5602], ["Ca", "4i", 0.3302, 0, 0.0014], ["As", "4i", 0.2109, 0, 0.2013], ["As", "4i", 0.4937, 0, 0.3224]], "relaxed_in": "r²SCAN+rVV10", "before_relaxation": {"source": "a calculated one from the Alexandria database", "space_group": "C2/m", "cell": {"a": 17.56, "b": 4.944, "c": 7.345, "beta": 108.92}, "sites": [["Ba", "2a", 0, 0, 0], ["Ba", "4i", 0.1388, 0, 0.558], ["Ca", "4i", 0.3293, 0, 0.005], ["As", "4i", 0.2105, 0, 0.2012], ["As", "4i", 0.4932, 0, 0.3227]]}}, "notes_on_the_results": {"notes": ["The states at the Fermi level are averaged over about 0.1 eV. Its bands overlap so little that this average may be what gives it most of them, so they and the Sommerfeld coefficient are only rough.", "Through its 6 As, Ba1 shares faces with 2 Ba, edges with 4 Ba and 4 Ca, and corners with 12 Ba (Ba–As–Ba 131 to 144°) and 2 Ca. Through its 7 As, Ba2 shares faces with 4 Ba, edges with 5 Ba and 3 Ca, and corners with 6 Ba and 7 Ca. Through its 4 As, Ca shares edges with 5 Ba and 2 Ca, and corners with 8 Ba and 2 Ca (Ca–As–Ca 121°).", "No moments survive from a start with parallel spins.", "Any gap is under 0.05 eV, as the valence and conduction bands touch or nearly do.", "Its bands, in r²SCAN+rVV10, touch or overlap only slightly, and that functional can close a real gap."], "on_the_method": {"known_error": "On compounds with a large volume per atom in our tests, it missed measured formation enthalpies by 0.06 eV per atom and volumes by 1.7% on average. Its competing phases and elements may have used any of our builds. Put on one zero, their energies agreed within 0.13 meV per atom in nine of ten, but about one magnetic run in fifty ended in another state."}}, "run_times": {"relaxation_and_ground_state": ["The learned potential PET-MAD, first guess at the structure, which DFT may not use (9 atoms): 17 s on 4 vCPUs (AMD EPYC).", "r²SCAN+rVV10 single point, 4 runs (9 atoms): from 9 s (48 k-points, light settings) to 17 s (144 k-points) on 4 vCPUs (AMD EPYC), summing to 55 s.", "r²SCAN+rVV10 relaxation, 2 runs (9 atoms, 5 steps): 8 s (64 k-points) and 13 s (144 k-points) on 16 vCPUs (AMD EPYC).", "r²SCAN+rVV10 single point with band energies, 2 runs (9 atoms, 100 k-points): 8 s (bands at 32 k-points) and 11 s (bands at 143 k-points) on 16 vCPUs (AMD EPYC).", "Together these used 15 vCPU-minutes."]}}